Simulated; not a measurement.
{"formula": "GdNiC2", "space_group": "Amm2", "property": "altermagnetism and spin splitting", "method": {"name": "r²SCAN", "program": "dft", "known_error": "Its classing of a given order agreed with a second analysis for all 137 antiferromagnets in our tests, so it is as sure as the calculated order and structure."}, "notes": ["The remaining notes are on the crystal's structure and ground state.", "r²SCAN can choose the wrong magnetic order in a metal."], "structure": {"cell": {"a": 3.686, "b": 4.493, "c": 6.009}, "sites": [["Gd", "2a", 0, 0, 0], ["Ni", "2b", 0.5, 0, 0.3898], ["C", "4e", 0.5, 0.1519, 0.6993]], "relaxed_in": "r²SCAN", "starting_structure": "a calculated one from the Materials Project"}, "values": {"is_altermagnet": false, "largest_spin_moment_within_a_sphere_μB": 6.99}, "ground_state": {"method": "r²SCAN", "program": "dft", "energy_above_hull_meV_per_atom": 0, "magnetic_order": "antiferromagnetic"}, "notes_on_the_results": {"notes": ["In the calculated order, spins are opposed in all of the Gd–Gd pairs at 3.69 Å and in half at 3.75 Å. The real crystal's pattern can be another.", "It isn't an altermagnet, since a translation takes one spin's atoms to the other's, which makes the two spins' bands the same at every k-point. None of the orders that were searched is one."]}}